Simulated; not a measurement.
{"formula": "HfTi3Sb2As2", "space_group": "P3m1", "property": "optical response and colour of a metal", "method": {"name": "r²SCAN", "program": "dft", "known_error": "In our tests on 21 metals, its reflectance near 633 nm missed the measured one by 4 percentage points in the median, but by 19 to 28 in copper, TiN and AuAl₂, and in an earlier test by 38 in VN."}, "notes": ["The spectrum is that of independent particles, without local fields or spin–orbit coupling. The free electrons' damping isn't calculated, but taken as 0.1 eV. The transitions between bands are smeared by 0.1 eV, and their lifetimes, which would smooth peaks and dips, are left out.", "A reflectance is a flat surface's at normal incidence, and the colour is that of its mirror reflection in daylight. They and ε are means over polarisations. The film is free-standing and has that mean ε, and the sunlight is AM1.5G. The sphere is far smaller than the wavelength, and a value for a range is a mean over photon energy.", "The lowest plasmon is taken as the first energy at which ε₁ rises through zero with an ε₂ under 2, or under 5 if that zero is sharp. The strongest peak of energy loss can lie far higher. Over 8 eV ε₁ often grazes zero, so the plasmon can be many eV wide, and another zero could have counted. Its energy hasn't been tested against measurement."], "structure": {"cell": {"a": 3.79, "c": 12.717}, "sites": [["Hf", "1a", 0, 0, 0], ["Ti", "1a", 0, 0, 0.2913], ["Ti", "1b", "1/3", "2/3", 0.4984], ["Ti", "1b", "1/3", "2/3", 0.78], ["Sb", "1a", 0, 0, 0.6393], ["Sb", "1b", "1/3", "2/3", 0.1514], ["As", "1c", "2/3", "1/3", 0.3949], ["As", "1c", "2/3", "1/3", 0.8827]], "relaxed_in": "r²SCAN", "starting_structure": "a calculated one from the Open Quantum Materials Database"}, "values": {"unscreened_plasma_energy_of_free_electrons_eV": 2.2, "least_unscreened_plasma_energy_over_polarisations_eV": 1.88, "polarisation_of_plasmon_and_onset": "across c", "lowest_plasmon_eV": 19.01, "interband_onset_eV": null, "reflectance_percent": {"450 nm": 48, "550 nm": 47, "633 nm": 48, "650 nm": 48}, "permittivity_at_633_nm": {"ε1": 5.1, "ε2": 18}, "interband_ε2": {"0.5 eV": 52, "0.75 eV": 40, "1 eV": 33, "1.25 eV": 24, "1.5 eV": 20, "2 eV": 18, "3 eV": 17, "5 eV": 8.7}, "colour_CIELAB": {"L*": 75, "a*": 1, "b*": 0, "C*": 1}, "sunlight_absorbed_by_an_opaque_piece_percent": 48, "daylight_through_a_10_nm_film_percent": 27, "width_of_hyperbolic_range_eV": 0.0, "absorption_of_a_small_sphere_in_water_um2_per_um3": {"400 to 700 nm": 13, "700 to 1350 nm": 5.7}, "mean_interband_ε2_from_800_to_2500_nm": 33}, "ground_state": {"method": "r²SCAN", "program": "dft", "energy_above_hull_meV_per_atom": 2, "magnetic_order": "none"}, "notes_on_the_results": {"notes": ["The free electrons' plasma energy is 2.20 eV (2.3 across c and 1.9 along c). The plasmon is given for light polarised across c, where the crystal conducts best. That polarisation's ε₁ first rises through zero at 0.56 eV, but with an ε₂ of 49 that is too damped to count as a plasmon. The lowest zero that is sharp, or has little loss, is the plasmon at 19.01 eV.", "For light polarised across c, the ε₂ of the transitions between bands is already over 1 at 0.3 eV, the lowest energy that is looked at, so no onset is given. A clear window, in which it stays under 1 just above the plasmon, is looked for only where the plasmon lies under 5 eV.", "At 633 nm, by axis, ε is 8.2 + 15i across c and −1.1 + 25i along c. Depending on the polarisation, it reflects 44% across c and 58% along c, a contrast of 14 points.", "The absorption of a small sphere of it in water has no strong, clear peak between 0.5 and 5 eV, but rises to 55 μm² per μm³ by 5 eV. The sphere's plasmon needs ε₁ near −3.5 and a small ε₂.", "From 1.93 eV to 2.68 eV, ε₁ is negative for one polarisation and positive for another, and that is the widest of several such stretches. But to count as hyperbolic it has to be larger in size than ε₂ in both, and no such range is 0.05 eV wide. Within that stretch it comes nearest at 2.12 eV, where ε is 8.1 + 15i across c and −3.4 + 20i along c."]}, "run_times": {"this_property": ["r²SCAN single point with independent-particle optics (8 atoms, 576 k-points, 66 empty bands, k·p interpolation between the k-points): 68 min on 4 vCPUs (AMD EPYC)."]}}